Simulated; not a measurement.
{"series": "Knocking atoms off bare Al(111), then modified (added Cl: 12 in the cell, or 14.5 per nm²), along the normal", "what_changes": "the kicked atoms", "about": "These values are gathered from the members' own records, and the series may have further members that aren't given here. A pair of members is compared in the methods that have both. The methods disagree on it if two put it in opposite orders, each by more than any stated margin, and it's otherwise too close to tell if one is within that margin. Signs are counted likewise. A percentage is null where the mean size is within the margin. Agreement between methods doesn't show that they're right.", "quantities": [{"quantity": "the least kick that takes it off, in eV", "methods_and_checks": ["Molecular dynamics in r²SCAN in VASP, on few k-points, with each threshold found to within 3%. Where surfaces are compared, each has one site, chosen for its few bonds to the host, and beside a foreign atom if any is. It needn't be the easiest site. A group's atoms all get the same velocity, and the threshold for a recoil of just one of them could be quite different. A sample was searched again in other functionals. Three thresholds in r²SCAN were checked against electron-beam damage. A threshold's largest part is the energy to free an atom, which was checked by 24 elements' cohesive energies, without zero-point or spin–orbit terms. In r²SCAN those are a mean of 0.36 eV (6%) off, and the differences between elements 0.51 eV (25%), of which 94% have the right sign. The three thresholds meet the marks that were set beforehand, but those differences miss theirs, of 20%, so a comparison between elemental solids is rough."], "members": [{"member": "AlCl from atom 49, with 9 bonds to Al", "note": "A kick of 10.72 eV lifted a chain or cluster that spans the cell. Every cell is kicked alike, so a lone recoil wouldn't do that, and this cell is too small to give its threshold."}, {"member": "Al₂Cl₆ from atom 53, with 1 bond to Cl", "note": "Al₂Cl₇ leaves. Its own record lists doubts.", "r²SCAN": 4.53}, {"member": "Cl from atom 66, with 1 bond to Al", "note": "Cl₃Al leaves.", "r²SCAN": 4.14}]}, {"quantity": "the frozen removal energy, in eV", "methods_and_checks": ["In VASP, on few k-points. The energy to take the kicked atoms far away with every atom frozen, theirs and the slab's, as single points on the r²SCAN structure. The slab and the free atoms are each neutral, and each the lowest that a few starting spins led to. The other methods start from r²SCAN's electronic states, and only rVV10 has long-range dispersion. Nothing relaxes, so it's more than a desorption energy. It can't be measured."], "members": [{"member": "AlCl from atom 49, with 9 bonds to Al", "r²SCAN": 4.96, "r²SCAN+rVV10": 5.32, "PBEsol": 4.92, "RPBE": 3.76}, {"member": "Al₂Cl₆ from atom 53, with 1 bond to Cl", "note": "Its own record lists doubts.", "r²SCAN": 2.62, "r²SCAN+rVV10": 3.35, "PBEsol": 2.48, "RPBE": 1.28}, {"member": "Cl from atom 66, with 1 bond to Al", "r²SCAN": 5.01, "r²SCAN+rVV10": 5.12, "PBEsol": 5.1, "RPBE": 4.63}], "agreement": {"margin": 0.1, "all methods": {"on_each_member's_sign": {"agree": 3, "disagree": 0}, "on_each_pair's_order": {"agree": 2, "disagree": 1}}, "r²SCAN+rVV10 against r²SCAN": {"on_each_member's_sign": {"agree": 3, "disagree": 0}, "on_each_pair's_order": {"agree": 2, "disagree": 0, "too_close_to_tell": 1}, "mean_difference": 0.4, "mean_absolute_difference_as_percent_of_the_mean_size": 9.5, "mean_absolute_difference_in_changes_between_members_as_percent_of_their_mean_size": 25.9}, "PBEsol against r²SCAN": {"on_each_member's_sign": {"agree": 3, "disagree": 0}, "on_each_pair's_order": {"agree": 2, "disagree": 0, "too_close_to_tell": 1}, "mean_difference": -0.03, "mean_absolute_difference_as_percent_of_the_mean_size": 2.1, "mean_absolute_difference_in_changes_between_members_as_percent_of_their_mean_size": 9.6}, "RPBE against r²SCAN": {"on_each_member's_sign": {"agree": 3, "disagree": 0}, "on_each_pair's_order": {"agree": 2, "disagree": 0, "too_close_to_tell": 1}, "mean_difference": -0.973, "mean_absolute_difference_as_percent_of_the_mean_size": 23.2, "mean_absolute_difference_in_changes_between_members_as_percent_of_their_mean_size": 40.2}}}]}